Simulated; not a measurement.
{"material": "amorphous Al₇₅Ge₂₀Zr₅ oxide", "family": "silicate glasses and oxynitrides", "design": {"base": "Al", "second": "Ge", "second_percent": 20, "third": "Zr", "third_percent": 5, "fourth": null, "fourth_percent": 0, "nitrogen": 0}, "nominal_atomic_percent": {"Al": 28.57, "Ge": 7.62, "O": 61.9, "Zr": 1.9}, "method": "One cell of this glass, which learned potentials quenched from the melt and DFT then relaxed. One cell's values scatter about the glass's. Springs kept the hot anions from pairing. So fast a quench leaves more disorder than a real glass has, and the composition may really crystallise or unmix. VASP then calculated the cells in r²SCAN+rVV10 at one k-point, without spin. A cell counts as relaxed if no force is over 0.15 eV/Å. A learned potential proposes how the ions follow a strain or a field, and directions in which it slides are pinned. That can leave one cell's modulus a fifth too high. The moduli are Voigt's averages, an upper bound. Neighbours are counted within 1.32 times the cation's usual distance to its three nearest anions, and their means are over the cations. The mean bond length averages each kind of bond's median. The formation energy is from the elements' crystals and molecules, whose runs had their own cutoff and k-meshes, with no correction. The electrons' responses are plain r²SCAN's. The spectrum is of independent electrons on a finer mesh, with the empty bands raised by HSE06's shift. Tauc's line is fitted where α is 30,000 to 200,000 per cm, and no gap is given where it ends well below the cells' lowest transitions. The index is at 633 nm, from ε∞ in a finite field, with that spectrum's dispersion.", "check_against_measurements": {"summary": "Against measurements on dense films and bulk glasses of oxides and oxynitrides, this method's mean error, and its root-mean-square error in a change, were: density 1% low and 5% (45 cases); Young's modulus 18% low and 21% (29 cases); index 1% high and 3% (34 cases); dielectric constant κ 3% low and 37% (76 cases); Tauc gap 13% low and 23% (31 cases, and 1 with no value). Over amorphous materials of all sorts, they were 1% high and 2% for 50 bond lengths, and 1% high and 13% for 53 coordination numbers. No formation energy or thermal conductivity was compared.", "properties": {"density": {"bar": "met", "least_change_taken_as_resolved": "12%"}, "Young's modulus": {"bar": "missed, with an error in a change of 21% (23% among films), against a bar of 11% and 64% for predicting no change", "least_change_taken_as_resolved": "26%"}, "refractive index": {"bar": "missed, with an error in a change of 4.1% among films, against a bar of 3.5% and 19% for predicting no change", "least_change_taken_as_resolved": "7%"}, "dielectric constant κ": {"bar": "missed, with an error in a change of 37% (45% among films), against a bar of 15% and 90% for predicting no change", "least_change_taken_as_resolved": "45%"}, "Tauc gap": {"bar": "missed, with an error in a change of 23%, against a bar of 9% and 39% for predicting no change", "least_change_taken_as_resolved": "26%"}, "mean bond length": {"bar": "missed, with an error in a change of 2.7% among films, against a bar of 2% and 22% for predicting no change", "least_change_taken_as_resolved": "4%"}, "mean coordination number": {"bar": "missed, with an error in a change of 13% (15% among films), against a bar of 10% and 69% for predicting no change", "least_change_taken_as_resolved": "17%"}}}, "atoms_in_the_cell": {"Al": 28, "Ge": 8, "O": 60, "Zr": 1}, "density_g_per_cm3": 3.84, "youngs_modulus_gpa": 151.477, "mean_coordination": 4.784, "mean_bond_length_angstrom": 1.824, "formation_energy_ev_per_atom": -2.876, "bulk_modulus_gpa": 129.047, "shear_modulus_gpa": 58.065, "failures": [], "structure_from_the_learned_potential": {"cubic_cell_side_angstrom": 10.11, "positions_angstrom": {"Al": [[7.573, 4.614, 5.213], [5.071, 2.437, 4.84], [0.134, 6.804, 1.88], [7.852, 8.89, 0.738], [6.186, 7.895, 8.442], [7.63, 2.81, 9.044], [3.547, 8.751, 5.588], [5.497, 0.138, 7.208], [1.157, 0.545, 6.875], [0.085, 4.863, 9.889], [1.36, 9.366, 0.485], [2.44, 5.078, 7.329], [2.362, 3.161, 5.22], [7.628, 5.057, 2.028], [5.671, 4.834, 8.14], [9.332, 9.816, 2.559], [0.235, 6.026, 5.209], [2.042, 3.065, 2.015], [7.396, 2.162, 6.061], [8.339, 5.344, 7.78], [6.817, 1.787, 1.904], [8.332, 0.006, 8.07], [0.49, 7.441, 7.816], [2.304, 7.602, 3.286], [6.426, 9.675, 4.401], [5.002, 3.618, 0.633], [6.943, 6.932, 3.753], [9.648, 1.963, 1.108]], "Ge": [[2.159, 2.702, 8.564], [3.725, 0.596, 3.138], [9.124, 9.074, 5.386], [4.214, 0.815, 0.094], [3.103, 5.767, 0.786], [2.943, 8.293, 8.6], [4.405, 5.643, 5.319], [10.01, 2.351, 4.342]], "O": [[7.572, 0.045, 2.045], [6.358, 8.253, 0.063], [4.338, 9.732, 1.622], [5.3, 0.506, 8.899], [1.062, 1.731, 5.554], [8.758, 9.386, 9.516], [2.622, 1.407, 2.038], [1.577, 4.374, 8.763], [4.273, 5.338, 7.089], [6.078, 5.964, 5.017], [8.859, 5.576, 6.085], [8.041, 2.022, 0.468], [9.637, 6.28, 8.624], [0.142, 7.658, 6.047], [3.961, 4.058, 4.717], [1.019, 1.438, 8.375], [3.495, 7.467, 0.031], [0.8, 6.578, 3.589], [2.181, 6.816, 7.711], [4.545, 8.278, 7.802], [3.434, 2.429, 9.704], [2.469, 9.452, 6.831], [8.858, 4.041, 8.95], [8.907, 3.102, 5.429], [3.535, 6.623, 2.374], [2.834, 9.915, 9.681], [5.12, 9.463, 5.631], [1.111, 8.529, 9.041], [6.576, 3.67, 1.826], [3.392, 4.114, 1.635], [8.96, 8.108, 1.899], [9.172, 1.844, 2.879], [7.022, 4.16, 6.99], [3.443, 1.729, 4.574], [2.87, 3.149, 7.003], [7.922, 1.662, 7.753], [6.496, 6.41, 2.051], [7.782, 0.501, 5.207], [5.569, 1.046, 3.535], [5.231, 1.874, 1.096], [1.524, 4.91, 5.802], [0.221, 0.365, 1.207], [1.275, 3.321, 3.653], [5.781, 8.334, 3.382], [9.675, 9.843, 6.924], [2.986, 9.213, 3.911], [6.973, 9.161, 7.487], [8.13, 5.47, 3.691], [1.421, 8.225, 1.826], [5.639, 1.725, 6.399], [0.698, 3.209, 0.83], [9.133, 5.461, 1.205], [6.772, 6.262, 8.267], [4.496, 5.186, 9.881], [3.349, 7.041, 5.01], [0.006, 9.666, 4.096], [1.339, 5.851, 0.756], [6.633, 3.188, 4.642], [7.758, 8.208, 4.718], [6.037, 3.495, 9.235]], "Zr": [[5.053, 7.809, 1.577]]}}, "structure_relaxed_by_dft": {"cubic_cell_side_angstrom": 10.107, "positions_angstrom": {"Al": [[7.573, 4.615, 5.213], [5.07, 2.438, 4.836], [0.139, 6.806, 1.876], [7.841, 8.879, 0.743], [6.175, 7.889, 8.429], [7.632, 2.805, 9.047], [3.558, 8.742, 5.605], [5.51, 0.146, 7.2], [1.158, 0.549, 6.89], [0.083, 4.871, 9.882], [1.354, 9.368, 0.478], [2.435, 5.08, 7.322], [2.357, 3.156, 5.219], [7.63, 5.053, 2.029], [5.661, 4.831, 8.151], [9.328, 9.817, 2.558], [0.234, 6.029, 5.204], [2.045, 3.064, 2.013], [7.391, 2.178, 6.067], [8.336, 5.337, 7.777], [6.818, 1.786, 1.921], [8.332, 0.003, 8.071], [0.481, 7.444, 7.813], [2.306, 7.604, 3.286], [6.427, 9.673, 4.387], [5.007, 3.606, 0.633], [6.935, 6.932, 3.751], [9.645, 1.965, 1.105]], "Ge": [[2.156, 2.708, 8.573], [3.723, 0.589, 3.14], [9.115, 9.091, 5.387], [4.214, 0.809, 0.1], [3.105, 5.762, 0.776], [2.938, 8.291, 8.589], [4.408, 5.638, 5.317], [10.002, 2.335, 4.346]], "O": [[7.564, 0.04, 2.052], [6.353, 8.235, 0.055], [4.339, 9.722, 1.629], [5.294, 0.474, 8.894], [1.061, 1.735, 5.567], [8.75, 9.386, 9.521], [2.628, 1.408, 2.028], [1.582, 4.385, 8.768], [4.27, 5.331, 7.091], [6.084, 5.968, 5.025], [8.86, 5.575, 6.087], [8.036, 2.017, 0.472], [9.63, 6.277, 8.624], [0.129, 7.665, 6.045], [3.962, 4.05, 4.715], [1.008, 1.442, 8.39], [3.504, 7.456, 0.013], [0.801, 6.584, 3.589], [2.169, 6.816, 7.694], [4.54, 8.255, 7.769], [3.448, 2.431, 9.697], [2.473, 9.46, 6.835], [8.864, 4.031, 8.941], [8.903, 3.1, 5.434], [3.532, 6.617, 2.373], [2.83, 9.908, 9.681], [5.125, 9.472, 5.624], [1.101, 8.53, 9.035], [6.575, 3.669, 1.83], [3.396, 4.11, 1.628], [8.96, 8.108, 1.901], [9.154, 1.855, 2.87], [7.021, 4.149, 6.986], [3.441, 1.729, 4.57], [2.859, 3.152, 7.002], [7.91, 1.654, 7.758], [6.493, 6.402, 2.05], [7.777, 0.503, 5.208], [5.574, 1.051, 3.536], [5.243, 1.867, 1.093], [1.524, 4.909, 5.79], [0.222, 0.37, 1.212], [1.277, 3.306, 3.649], [5.771, 8.329, 3.381], [9.673, 9.851, 6.93], [2.983, 9.206, 3.926], [6.978, 9.151, 7.478], [8.128, 5.471, 3.692], [1.428, 8.227, 1.821], [5.635, 1.733, 6.398], [0.702, 3.21, 0.828], [9.129, 5.464, 1.202], [6.773, 6.255, 8.26], [4.509, 5.176, 9.87], [3.355, 7.039, 5.007], [0.01, 9.691, 4.096], [1.334, 5.851, 0.759], [6.63, 3.194, 4.637], [7.758, 8.215, 4.697], [6.042, 3.485, 9.232]], "Zr": [[5.049, 7.797, 1.571]]}}, "run_times": ["melt and quench on the learned potential PET-MAD-S 1.6 (with VASP's single points, to correct its pressure), 6 runs (97 to 100 atoms): 6,809 to 7,153 s each on 4 vCPUs (AMD EPYC).", "r²SCAN+rVV10 relaxation in VASP, 6 runs (97 to 100 atoms): 329 to 530 s each on 16 vCPUs (AMD EPYC, Intel Xeon).", "r²SCAN response to a field in VASP, 4 runs (97 to 100 atoms): 599 to 2,331 s each on 16 vCPUs (AMD EPYC, Intel Xeon).", "r²SCAN+rVV10 force constants in VASP, 4 runs (97 to 100 atoms): 668 to 944 s each on 16 vCPUs (AMD EPYC, Intel Xeon).", "r²SCAN+rVV10 elastic constants in VASP, 6 runs (97 to 100 atoms): 1,176 to 2,446 s each on 16 vCPUs (AMD EPYC, Intel Xeon).", "HSE06 levels in VASP, 4 runs (97 to 100 atoms): 111 to 287 s each on 16 vCPUs (Intel Xeon).", "r²SCAN optical spectrum in VASP, 4 runs (97 to 100 atoms): 539 to 1,205 s each on 16 vCPUs (AMD EPYC, Intel Xeon)."]}